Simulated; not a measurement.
{"formula": "CaSc2S4", "space_group": "Pnma", "property": "quasiparticle band gap", "method": {"name": "G₀W₀ from r²SCAN, without phonons or spin–orbit coupling", "program": "dft", "known_error": "In our tests on 44 semiconductors without heavy atoms, none an oxide, G₀W₀ from r²SCAN missed the measured band gap by 0.15 eV on average, and was more often too wide."}, "notes": ["Excitons absorb light below this gap: by some tens of meV in a covalent semiconductor, by up to several tenths of an eV in an oxide, and by 1 to 4 eV where molecular ions or separate groups, such as NO₂⁻ or VO₄³⁻, hold them.", "The DFT code gives the quasiparticle levels, and our own scripts extrapolate them in plane waves and k-points and interpolate them onto a denser mesh of k-points."], "structure": {"cell": {"a": 11.541, "b": 3.735, "c": 13.491}, "sites": [["Ca", "4c", 0.2399, 0.25, 0.1668], ["Sc", "4c", 0.0574, 0.25, 0.3879], ["Sc", "4c", 0.0857, 0.25, 0.9033], ["S", "4c", 0.0916, 0.25, 0.5748], ["S", "4c", 0.298, 0.25, 0.831], ["S", "4c", 0.3747, 0.25, 0.533], ["S", "4c", 0.4668, 0.25, 0.285]], "relaxed_in": "r²SCAN", "starting_structure": "a measured one from the Crystallography Open Database"}, "values": {"band_gap_eV": 2.82, "gap_type": "direct", "valence_top_at": "Γ", "conduction_bottom_at": "Γ", "least_direct_gap_eV": 2.82, "numerical_error_eV": 0.06, "quasiparticle_weight_at_valence_top": 0.76, "quasiparticle_weight_at_conduction_bottom": 0.76, "gap_between_the_same_states_in_r²SCAN_eV": 1.64, "gap_between_the_same_states_with_bare_exchange_eV": 9.5}, "ground_state": {"method": "r²SCAN", "program": "dft", "energy_above_hull_meV_per_atom": 0, "band_gap_eV": 1.65, "magnetic_order": "none"}, "notes_on_the_results": {"notes": ["On 10 k-points, with the screening and the empty bands cut off at 100 eV, G₀W₀'s gap is an unconverged 2.76 eV. Extrapolating the mesh, from 4 and 10 points, changes that by +0.01 eV. Extrapolating the basis, by runs with harder PAW files and cutoffs of up to 260 eV on a coarser mesh, and by a remainder that is fitted to higher cutoffs in small cells, changes it by +0.05 eV. The numerical error is about ±0.06 eV, mostly from the basis."]}, "run_times": {"this_property": ["G₀W₀@r²SCAN quasiparticle energies with their ground state, 3 runs (28 atoms): from 82 s (3 k-points, 1,432 bands, 100 eV screening cutoff) to 2.1 min (4 k-points, 1,432 bands, 100 eV screening cutoff) on 4 vCPUs (Intel Xeon), summing to 5.5 min.", "G₀W₀@r²SCAN quasiparticle energies with their ground state, 2 runs (28 atoms): 62 s (10 k-points, 1,432 bands, 100 eV screening cutoff) and 71 s (3 k-points, 2,910 bands, 165 eV screening cutoff) on 16 vCPUs (AMD EPYC).", "G₀W₀@r²SCAN quasiparticle energies with their ground state (28 atoms, 3 k-points, 5,647 bands, 260 eV screening cutoff): 3.5 min on 60 vCPUs (Intel Xeon).", "r²SCAN single point with band energies (28 atoms, 20 k-points, bands at 6 k-points): 30 s on 4 vCPUs (Intel Xeon 6975P-C).", "Together these used 4.5 vCPU-hours."]}}